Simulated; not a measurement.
{"material": "amorphous Nb₀.₈P₀.₂O₂.₅ on 4H-SiC", "family": "amorphous insulators on GaN and silicon carbide", "design": {"channel": "4H-SiC", "host": "Nb", "guest": "P", "share": 0.2, "nitrogen": 0}, "what": "one periodic stack of amorphous Nb₀.₈P₀.₂O₂.₅ and 4H-SiC(0001), with two interfaces", "formula": "Nb21C120H24O77P5Si120", "method": "Quenched from the melt with the learned potential PET-MAD, and partly relaxed in r²SCAN with the channel's inner planes held. The barriers use this stack's line-up, HSE06 edges for the channel, and dielectric-dependent PBE0 edges for the vibrating glass. The channel is two mirrored halves, whose backs are capped with hydrogen and face each other across a gap.", "check_against_measurements": {"summary": "Barriers for holes were compared with 18 photoemission values from three groups, mostly of simple oxides on GaN. A change of insulator within one group's values was 0.63 eV off, against 1.03 eV for predicting no change, but among the metal oxides alone it was hardly better than predicting no change. Barriers for electrons failed the same check (1.6 eV off, no better than no change), and oxynitrides, the interface's own dipole and the other properties are unchecked.", "properties": {"barrier for holes": {"bar": "missed, with an error in a change of 0.63 eV, where 0.5 was allowed and predicting no change gives 1.03", "least_change_taken_as_resolved": "0.65 eV"}}, "failed": {"barrier for electrons": "an error in a change of 1.63 eV, against a bar of 0.50 and 1.60 for predicting no change"}}, "known_limit": "Against 12 measured cases on GaN and SiC, ten of this method's conduction edges were within about 0.8 eV, as often high as low. MgO's was about 3 eV too low, and that of an oxide of Al and Ti 1.5 eV too high. So a change in the barrier for electrons between insulators was no better than predicting none.", "caveats": ["By our own rule, a cell is partly crystallised if its cations' strongest Bragg peak is over half a perfect crystal's. Glassy ones have 0.15 to 0.4 of it, and some lie between.", "The hybrid's gaps of these glasses can miss those of real films by about 2 eV either way. Silica's is 9.9 eV against a measured 8.9 (Afanas'ev and Stesmans, 2000), and MgO's barriers on GaN are 2.3 eV for holes and 0.1 for electrons, against a measured 1.2 and 2.8 (Supardan and colleagues, 2019)."], "quench_ps": 14.1, "partly_crystallised": false, "strongest_bragg_peak_of_the_cations": 0.261, "barriers_ev": {"electrons": 0.037, "holes": 2.192}, "r2scan_gap_at_one_k_point_ev": 2.046, "largest_force_left_ev_angstrom": 0.077, "structure_from_learned_potential": {"lattice_angstrom": [[9.228, 5.328, 0.0], [-9.228, 5.328, 0.0], [0.0, 0.0, 47.603]], "sites_fractional": [["Si", 0.0005, 0.4987, 0.5747], ["Si", 0.1712, 0.8384, 0.5745], ["Si", 0.9962, 0.0027, 0.5767], ["Si", 0.1703, 0.3371, 0.5748], ["Si", 0.3331, 0.6668, 0.5752], ["Si", 0.3338, 0.1652, 0.5755], ["Si", 0.4985, 0.499, 0.5744], ["Si", 0.665, 0.8329, 0.5754], ["Si", 0.5065, 0.0072, 0.5764], ["Si", 0.6635, 0.337, 0.5755], ["Si", 0.8378, 0.6671, 0.5781], ["Si", 0.8369, 0.1752, 0.5755], ["C", 0.1667, 0.6682, 0.5626], ["C", 0.3386, 0.003, 0.5618], ["C", 0.1662, 0.1665, 0.5632], ["C", 0.3352, 0.5027, 0.5613], ["C", 0.5003, 0.8363, 0.5632], ["C", 0.4973, 0.333, 0.5616], ["C", 0.6697, 0.6674, 0.5636], ["C", 0.8304, 0.0023, 0.5631], ["C", 0.6692, 0.1725, 0.5625], ["C", 0.8336, 0.5014, 0.5629], ["C", 0.0002, 0.836, 0.5636], ["C", 0.0037, 0.3352, 0.5613], ["Si", 0.1666, 0.6667, 0.5228], ["Si", 0.3348, 0.0008, 0.5226], ["Si", 0.1664, 0.1663, 0.5231], ["Si", 0.3335, 0.5002, 0.5223], ["Si", 0.5, 0.8341, 0.5231], ["Si", 0.4992, 0.3329, 0.5225], ["Si", 0.6677, 0.6668, 0.5232], ["Si", 0.8327, 0.0004, 0.5231], ["Si", 0.667, 0.1678, 0.5229], ["Si", 0.8331, 0.5004, 0.5231], ["Si", 0.9994, 0.8336, 0.5234], ["Si", 0.0005, 0.3335, 0.5224], ["C", 0.1667, 0.5, 0.5097], ["C", 0.3333, 0.8333, 0.5097], ["C", 0.1667, 1.0, 0.5097], ["C", 0.3333, 0.3333, 0.5097], ["C", 0.5, 0.6667, 0.5097], ["C", 0.5, 0.1667, 0.5097], ["C", 0.6667, 0.5, 0.5097], ["C", 0.8333, 0.8333, 0.5097], ["C", 0.6667, 1.0, 0.5097], ["C", 0.8333, 0.3333, 0.5097], ["C", 0.0, 0.6667, 0.5097], ["C", 0.0, 0.1667, 0.5097], ["Si", 0.1667, 0.5, 0.4699], ["Si", 0.3333, 0.8333, 0.4699], ["Si", 0.1667, 1.0, 0.4699], ["Si", 0.3333, 0.3333, 0.4699], ["Si", 0.5, 0.6667, 0.4699], ["Si", 0.5, 0.1667, 0.4699], ["Si", 0.6667, 0.5, 0.4699], ["Si", 0.8333, 0.8333, 0.4699], ["Si", 0.6667, 1.0, 0.4699], ["Si", 0.8333, 0.3333, 0.4699], ["Si", 0.0, 0.6667, 0.4699], ["Si", 0.0, 0.1667, 0.4699], ["C", 0.1667, 0.6667, 0.4567], ["C", 0.3333, 0.0, 0.4567], ["C", 0.1667, 0.1667, 0.4567], ["C", 0.3333, 0.5, 0.4567], ["C", 0.5, 0.8333, 0.4567], ["C", 0.5, 0.3333, 0.4567], ["C", 0.6667, 0.6667, 0.4567], ["C", 0.8333, 0.0, 0.4567], ["C", 0.6667, 0.1667, 0.4567], ["C", 0.8333, 0.5, 0.4567], ["C", 0.0, 0.8333, 0.4567], ["C", 0.0, 0.3333, 0.4567], ["Si", 0.1667, 0.6667, 0.417], ["Si", 0.3333, 0.0, 0.417], ["Si", 0.1667, 0.1667, 0.417], ["Si", 0.3333, 0.5, 0.417], ["Si", 0.5, 0.8333, 0.417], ["Si", 0.5, 0.3333, 0.417], ["Si", 0.6667, 0.6667, 0.417], ["Si", 0.8333, 0.0, 0.417], ["Si", 0.6667, 0.1667, 0.417], ["Si", 0.8333, 0.5, 0.417], ["Si", 0.0, 0.8333, 0.417], ["Si", 0.0, 0.3333, 0.417], ["C", 1.0, 0.5, 0.4039], ["C", 0.1667, 0.8333, 0.4039], ["C", 0.0, 0.0, 0.4039], ["C", 0.1667, 0.3333, 0.4039], ["C", 0.3333, 0.6667, 0.4039], ["C", 0.3333, 0.1667, 0.4039], ["C", 0.5, 0.5, 0.4039], ["C", 0.6667, 0.8333, 0.4039], ["C", 0.5, 1.0, 0.4039], ["C", 0.6667, 0.3333, 0.4039], ["C", 0.8333, 0.6667, 0.4039], ["C", 0.8333, 0.1667, 0.4039], ["Si", 1.0, 0.5, 0.3641], ["Si", 0.1667, 0.8333, 0.3641], ["Si", 0.0, 0.0, 0.3641], ["Si", 0.1667, 0.3333, 0.3641], ["Si", 0.3333, 0.6667, 0.3641], ["Si", 0.3333, 0.1667, 0.3641], ["Si", 0.5, 0.5, 0.3641], ["Si", 0.6667, 0.8333, 0.3641], ["Si", 0.5, 1.0, 0.3641], ["Si", 0.6667, 0.3333, 0.3641], ["Si", 0.8333, 0.6667, 0.3641], ["Si", 0.8333, 0.1667, 0.3641], ["C", 0.1667, 0.6667, 0.3509], ["C", 0.3333, 0.0, 0.3509], ["C", 0.1667, 0.1667, 0.3509], ["C", 0.3333, 0.5, 0.3509], ["C", 0.5, 0.8333, 0.3509], ["C", 0.5, 0.3333, 0.3509], ["C", 0.6667, 0.6667, 0.3509], ["C", 0.8333, 0.0, 0.3509], ["C", 0.6667, 0.1667, 0.3509], ["C", 0.8333, 0.5, 0.3509], ["C", 0.0, 0.8333, 0.3509], ["C", 0.0, 0.3333, 0.3509], ["H", 0.1667, 0.6667, 0.3284], ["H", 0.3333, 0.0, 0.3284], ["H", 0.1667, 0.1667, 0.3284], ["H", 0.3333, 0.5, 0.3284], ["H", 0.5, 0.8333, 0.3284], ["H", 0.5, 0.3333, 0.3284], ["H", 0.6667, 0.6667, 0.3284], ["H", 0.8333, 0.0, 0.3284], ["H", 0.6667, 0.1667, 0.3284], ["H", 0.8333, 0.5, 0.3284], ["H", 0.0, 0.8333, 0.3284], ["H", 0.0, 0.3333, 0.3284], ["Si", 0.9988, 0.5047, 0.9987], ["Si", 0.1627, 0.8329, 0.9992], ["Si", 0.9997, 0.0002, 0.0009], ["Si", 0.1726, 0.3383, 0.9996], ["Si", 0.3318, 0.6642, 0.9997], ["Si", 0.3285, 0.164, 0.9991], ["Si", 0.4995, 0.502, 0.0011], ["Si", 0.6671, 0.835, 0.9991], ["Si", 0.4959, 0.0011, 0.0018], ["Si", 0.6654, 0.3328, 0.0006], ["Si", 0.8328, 0.6672, 0.0005], ["Si", 0.8318, 0.1691, 0.9994], ["C", 0.1667, 0.6681, 0.0126], ["C", 0.3291, 0.9991, 0.0133], ["C", 0.1663, 0.1689, 0.0133], ["C", 0.334, 0.502, 0.0146], ["C", 0.4994, 0.8337, 0.0122], ["C", 0.4974, 0.3318, 0.0125], ["C", 0.667, 0.6698, 0.0131], ["C", 0.8319, 0.002, 0.0124], ["C", 0.6657, 0.1666, 0.014], ["C", 0.8312, 0.4993, 0.0134], ["C", 0.9987, 0.8334, 0.014], ["C", 0.0008, 0.3357, 0.0112], ["Si", 0.1665, 0.6668, 0.0524], ["Si", 0.332, 0.9997, 0.0529], ["Si", 0.167, 0.1674, 0.0528], ["Si", 0.3331, 0.5002, 0.0533], ["Si", 0.5, 0.833, 0.0526], ["Si", 0.4992, 0.3327, 0.0526], ["Si", 0.6669, 0.6677, 0.0528], ["Si", 0.8328, 0.0002, 0.0526], ["Si", 0.6669, 0.1669, 0.0532], ["Si", 0.8332, 0.4999, 0.0528], ["Si", 0.0, 0.8332, 0.053], ["Si", 0.0002, 0.3339, 0.0521], ["C", 0.1667, 0.5, 0.066], ["C", 0.3333, 0.8333, 0.066], ["C", 0.1667, 1.0, 0.066], ["C", 0.3333, 0.3333, 0.066], ["C", 0.5, 0.6667, 0.066], ["C", 0.5, 0.1667, 0.066], ["C", 0.6667, 0.5, 0.066], ["C", 0.8333, 0.8333, 0.066], ["C", 0.6667, 1.0, 0.066], ["C", 0.8333, 0.3333, 0.066], ["C", 0.0, 0.6667, 0.066], ["C", 0.0, 0.1667, 0.066], ["Si", 0.1667, 0.5, 0.1058], ["Si", 0.3333, 0.8333, 0.1058], ["Si", 0.1667, 1.0, 0.1058], ["Si", 0.3333, 0.3333, 0.1058], ["Si", 0.5, 0.6667, 0.1058], ["Si", 0.5, 0.1667, 0.1058], ["Si", 0.6667, 0.5, 0.1058], ["Si", 0.8333, 0.8333, 0.1058], ["Si", 0.6667, 1.0, 0.1058], ["Si", 0.8333, 0.3333, 0.1058], ["Si", 0.0, 0.6667, 0.1058], ["Si", 0.0, 0.1667, 0.1058], ["C", 0.1667, 0.6667, 0.119], ["C", 0.3333, 0.0, 0.119], ["C", 0.1667, 0.1667, 0.119], ["C", 0.3333, 0.5, 0.119], ["C", 0.5, 0.8333, 0.119], ["C", 0.5, 0.3333, 0.119], ["C", 0.6667, 0.6667, 0.119], ["C", 0.8333, 0.0, 0.119], ["C", 0.6667, 0.1667, 0.119], ["C", 0.8333, 0.5, 0.119], ["C", 0.0, 0.8333, 0.119], ["C", 0.0, 0.3333, 0.119], ["Si", 0.1667, 0.6667, 0.1587], ["Si", 0.3333, 0.0, 0.1587], ["Si", 0.1667, 0.1667, 0.1587], ["Si", 0.3333, 0.5, 0.1587], ["Si", 0.5, 0.8333, 0.1587], ["Si", 0.5, 0.3333, 0.1587], ["Si", 0.6667, 0.6667, 0.1587], ["Si", 0.8333, 0.0, 0.1587], ["Si", 0.6667, 0.1667, 0.1587], ["Si", 0.8333, 0.5, 0.1587], ["Si", 0.0, 0.8333, 0.1587], ["Si", 0.0, 0.3333, 0.1587], ["C", 1.0, 0.5, 0.1718], ["C", 0.1667, 0.8333, 0.1718], ["C", 0.0, 0.0, 0.1718], ["C", 0.1667, 0.3333, 0.1718], ["C", 0.3333, 0.6667, 0.1718], ["C", 0.3333, 0.1667, 0.1718], ["C", 0.5, 0.5, 0.1718], ["C", 0.6667, 0.8333, 0.1718], ["C", 0.5, 1.0, 0.1718], ["C", 0.6667, 0.3333, 0.1718], ["C", 0.8333, 0.6667, 0.1718], ["C", 0.8333, 0.1667, 0.1718], ["Si", 1.0, 0.5, 0.2116], ["Si", 0.1667, 0.8333, 0.2116], ["Si", 0.0, 0.0, 0.2116], ["Si", 0.1667, 0.3333, 0.2116], ["Si", 0.3333, 0.6667, 0.2116], ["Si", 0.3333, 0.1667, 0.2116], ["Si", 0.5, 0.5, 0.2116], ["Si", 0.6667, 0.8333, 0.2116], ["Si", 0.5, 1.0, 0.2116], ["Si", 0.6667, 0.3333, 0.2116], ["Si", 0.8333, 0.6667, 0.2116], ["Si", 0.8333, 0.1667, 0.2116], ["C", 0.1667, 0.6667, 0.2248], ["C", 0.3333, 0.0, 0.2248], ["C", 0.1667, 0.1667, 0.2248], ["C", 0.3333, 0.5, 0.2248], ["C", 0.5, 0.8333, 0.2248], ["C", 0.5, 0.3333, 0.2248], ["C", 0.6667, 0.6667, 0.2248], ["C", 0.8333, 0.0, 0.2248], ["C", 0.6667, 0.1667, 0.2248], ["C", 0.8333, 0.5, 0.2248], ["C", 0.0, 0.8333, 0.2248], ["C", 0.0, 0.3333, 0.2248], ["H", 0.1667, 0.6667, 0.2473], ["H", 0.3333, 0.0, 0.2473], ["H", 0.1667, 0.1667, 0.2473], ["H", 0.3333, 0.5, 0.2473], ["H", 0.5, 0.8333, 0.2473], ["H", 0.5, 0.3333, 0.2473], ["H", 0.6667, 0.6667, 0.2473], ["H", 0.8333, 0.0, 0.2473], ["H", 0.6667, 0.1667, 0.2473], ["H", 0.8333, 0.5, 0.2473], ["H", 0.0, 0.8333, 0.2473], ["H", 0.0, 0.3333, 0.2473], ["O", 0.6712, 0.5152, 0.6583], ["O", 0.0178, 0.8412, 0.9236], ["Nb", 0.2425, 0.9888, 0.6393], ["Nb", 0.3034, 0.5023, 0.6362], ["O", 0.7336, 0.2482, 0.6538], ["Nb", 0.9012, 0.35, 0.8323], ["O", 0.2053, 0.3618, 0.9657], ["O", 0.7921, 0.5492, 0.9154], ["O", 0.359, 0.9164, 0.6521], ["O", 0.0236, 0.2624, 0.8264], ["O", 0.9815, 0.9884, 0.6914], ["O", 0.3802, 0.0856, 0.7427], ["O", 0.9556, 0.1941, 0.6569], ["O", 0.6415, 0.3466, 0.6093], ["P", 0.6416, 0.8026, 0.6426], ["O", 0.812, 0.1704, 0.9644], ["O", 0.6532, 0.822, 0.6102], ["O", 0.1782, 0.1297, 0.6514], ["O", 0.501, 0.6763, 0.6519], ["O", 0.1208, 0.03, 0.8286], ["O", 0.9906, 0.5468, 0.8358], ["Nb", 0.3549, 0.5102, 0.9417], ["O", 0.2825, 0.6423, 0.8647], ["Nb", 0.2335, 0.1522, 0.7483], ["Nb", 0.6098, 0.4078, 0.9044], ["O", 0.93, 0.5279, 0.6565], ["O", 0.959, 0.3792, 0.7417], ["O", 0.2171, 0.4441, 0.9118], ["Nb", 0.0846, 0.2702, 0.892], ["O", 0.7072, 0.2693, 0.8424], ["Nb", 0.645, 0.1487, 0.9448], ["O", 0.3081, 0.1434, 0.9648], ["O", 0.657, 0.9452, 0.6544], ["O", 0.494, 0.0152, 0.967], ["O", 0.8465, 0.6603, 0.6125], ["Nb", 0.567, 0.0607, 0.651], ["P", 0.8368, 0.3388, 0.7603], ["O", 0.5407, 0.236, 0.7976], ["O", 0.6757, 0.8439, 0.9638], ["O", 0.611, 0.2312, 0.9123], ["O", 0.1832, 0.3529, 0.6091], ["O", 0.0967, 0.1587, 0.9221], ["Nb", 0.1125, 0.6093, 0.8717], ["Nb", 0.4263, 0.1351, 0.7024], ["O", 0.5376, 0.0548, 0.693], ["O", 0.3749, 0.3938, 0.6554], ["Nb", 0.9312, 0.3485, 0.6396], ["O", 0.7062, 0.8635, 0.864], ["Nb", 0.5674, 0.2906, 0.7585], ["O", 0.0789, 0.9428, 0.7351], ["O", 0.0834, 0.6279, 0.9111], ["O", 0.2549, 0.0518, 0.9031], ["P", 0.644, 0.8435, 0.9318], ["Nb", 0.5136, 0.2625, 0.8359], ["Nb", 0.1669, 0.9877, 0.8676], ["O", 0.1836, 0.2288, 0.8666], ["O", 0.0393, 0.8613, 0.6471], ["O", 0.5176, 0.6998, 0.9233], ["Nb", 0.9844, 0.0396, 0.6513], ["O", 0.3773, 0.0965, 0.8517], ["O", 0.1488, 0.8331, 0.9649], ["O", 0.8788, 0.1074, 0.8874], ["O", 0.2599, 0.2185, 0.7138], ["O", 0.337, 0.6505, 0.9654], ["O", 0.9955, 0.4823, 0.6085], ["O", 0.4564, 0.4174, 0.9182], ["O", 0.5341, 0.0298, 0.6107], ["O", 0.3709, 0.3202, 0.8231], ["Nb", 0.1673, 0.2134, 0.8185], ["O", 0.6605, 0.3117, 0.9661], ["O", 0.8705, 0.3368, 0.7926], ["O", 0.1935, 0.8614, 0.6081], ["O", 0.4103, 0.3246, 0.7615], ["O", 0.4974, 0.5097, 0.9674], ["O", 0.5618, 0.3118, 0.7151], ["O", 0.7844, 0.8753, 0.9154], ["O", 0.1384, 0.8077, 0.8638], ["O", 0.8502, 0.2019, 0.6092], ["O", 0.4854, 0.4865, 0.6088], ["O", 0.1339, 0.1841, 0.7793], ["Nb", 0.8789, 0.6634, 0.6537], ["P", 0.054, 0.9051, 0.7036], ["O", 0.4499, 0.1823, 0.6585], ["O", 0.3398, 0.1559, 0.6099], ["O", 0.9555, 0.7455, 0.6951], ["P", 0.8271, 0.9433, 0.883], ["Nb", 0.9752, 0.6624, 0.9391], ["Nb", 0.5235, 0.3718, 0.6382], ["O", 0.0001, 0.3841, 0.8733], ["O", 0.6906, 0.1942, 0.7545], ["O", 0.9778, 0.0101, 0.6105], ["O", 0.9672, 0.9364, 0.8771], ["Nb", 0.1482, 0.0282, 0.9388], ["O", 0.6235, 0.9728, 0.925], ["O", 0.9957, 0.5267, 0.9649], ["O", 0.0063, 0.0012, 0.9671], ["O", 0.7648, 0.4439, 0.7609], ["O", 0.3312, 0.6516, 0.6091], ["O", 0.7809, 0.8101, 0.6531], ["O", 0.1407, 0.4683, 0.6547], ["O", 0.211, 0.9666, 0.6906], ["O", 0.5881, 0.411, 0.8656], ["O", 0.8386, 0.665, 0.9667]]}, "structure_after_r2scan": {"lattice_angstrom": [[9.228, 5.328, 0.0], [-9.228, 5.328, 0.0], [0.0, 0.0, 47.603]], "sites_fractional": [["Si", 0.0002, 0.4972, 0.5746], ["Si", 0.1713, 0.8367, 0.5743], ["Si", 0.9965, 0.0013, 0.5767], ["Si", 0.1698, 0.3357, 0.5748], ["Si", 0.333, 0.6654, 0.5752], ["Si", 0.3338, 0.1638, 0.5757], ["Si", 0.4981, 0.4976, 0.5744], ["Si", 0.665, 0.8312, 0.5754], ["Si", 0.5066, 0.0054, 0.5763], ["Si", 0.6635, 0.3356, 0.5754], ["Si", 0.8377, 0.6654, 0.5778], ["Si", 0.8369, 0.1735, 0.5755], ["C", 0.1666, 0.6668, 0.5626], ["C", 0.3386, 0.0017, 0.5619], ["C", 0.1664, 0.1655, 0.5634], ["C", 0.3348, 0.5012, 0.5613], ["C", 0.5005, 0.8346, 0.5632], ["C", 0.4972, 0.3318, 0.5617], ["C", 0.6694, 0.6661, 0.5636], ["C", 0.8305, 0.0007, 0.5633], ["C", 0.6692, 0.1712, 0.5625], ["C", 0.8337, 0.5001, 0.5628], ["C", 0.0004, 0.8349, 0.5637], ["C", 0.0035, 0.3339, 0.5613], ["Si", 0.1665, 0.6664, 0.5228], ["Si", 0.3349, 0.0007, 0.5226], ["Si", 0.1665, 0.1662, 0.5232], ["Si", 0.3333, 0.5, 0.5223], ["Si", 0.4999, 0.8338, 0.5231], ["Si", 0.499, 0.3326, 0.5225], ["Si", 0.6676, 0.6665, 0.5232], ["Si", 0.8327, 0.0002, 0.5231], ["Si", 0.667, 0.1676, 0.5229], ["Si", 0.8331, 0.5001, 0.523], ["Si", 0.9995, 0.8334, 0.5234], ["Si", 0.0005, 0.3332, 0.5224], ["C", 0.1667, 0.5, 0.5097], ["C", 0.3333, 0.8333, 0.5097], ["C", 0.1667, 1.0, 0.5097], ["C", 0.3333, 0.3333, 0.5097], ["C", 0.5, 0.6667, 0.5097], ["C", 0.5, 0.1667, 0.5097], ["C", 0.6667, 0.5, 0.5097], ["C", 0.8333, 0.8333, 0.5097], ["C", 0.6667, 1.0, 0.5097], ["C", 0.8333, 0.3333, 0.5097], ["C", 0.0, 0.6667, 0.5097], ["C", 0.0, 0.1667, 0.5097], ["Si", 0.1667, 0.5, 0.4699], ["Si", 0.3333, 0.8333, 0.4699], ["Si", 0.1667, 1.0, 0.4699], ["Si", 0.3333, 0.3333, 0.4699], ["Si", 0.5, 0.6667, 0.4699], ["Si", 0.5, 0.1667, 0.4699], ["Si", 0.6667, 0.5, 0.4699], ["Si", 0.8333, 0.8333, 0.4699], ["Si", 0.6667, 1.0, 0.4699], ["Si", 0.8333, 0.3333, 0.4699], ["Si", 0.0, 0.6667, 0.4699], ["Si", 0.0, 0.1667, 0.4699], ["C", 0.1667, 0.6667, 0.4567], ["C", 0.3333, 0.0, 0.4567], ["C", 0.1667, 0.1667, 0.4567], ["C", 0.3333, 0.5, 0.4567], ["C", 0.5, 0.8333, 0.4567], ["C", 0.5, 0.3333, 0.4567], ["C", 0.6667, 0.6667, 0.4567], ["C", 0.8333, 0.0, 0.4567], ["C", 0.6667, 0.1667, 0.4567], ["C", 0.8333, 0.5, 0.4567], ["C", 0.0, 0.8333, 0.4567], ["C", 0.0, 0.3333, 0.4567], ["Si", 0.1667, 0.6667, 0.417], ["Si", 0.3333, 0.0, 0.417], ["Si", 0.1667, 0.1667, 0.417], ["Si", 0.3333, 0.5, 0.417], ["Si", 0.5, 0.8333, 0.417], ["Si", 0.5, 0.3333, 0.417], ["Si", 0.6667, 0.6667, 0.417], ["Si", 0.8333, 0.0, 0.417], ["Si", 0.6667, 0.1667, 0.417], ["Si", 0.8333, 0.5, 0.417], ["Si", 0.0, 0.8333, 0.417], ["Si", 0.0, 0.3333, 0.417], ["C", 1.0, 0.5, 0.4039], ["C", 0.1667, 0.8333, 0.4039], ["C", 0.0, 0.0, 0.4039], ["C", 0.1667, 0.3333, 0.4039], ["C", 0.3333, 0.6667, 0.4039], ["C", 0.3333, 0.1667, 0.4039], ["C", 0.5, 0.5, 0.4039], ["C", 0.6667, 0.8333, 0.4039], ["C", 0.5, 1.0, 0.4039], ["C", 0.6667, 0.3333, 0.4039], ["C", 0.8333, 0.6667, 0.4039], ["C", 0.8333, 0.1667, 0.4039], ["Si", 1.0, 0.5, 0.3641], ["Si", 0.1667, 0.8333, 0.3641], ["Si", 0.0, 0.0, 0.3641], ["Si", 0.1667, 0.3333, 0.3641], ["Si", 0.3333, 0.6667, 0.3641], ["Si", 0.3333, 0.1667, 0.3641], ["Si", 0.5, 0.5, 0.3641], ["Si", 0.6667, 0.8333, 0.3641], ["Si", 0.5, 1.0, 0.3641], ["Si", 0.6667, 0.3333, 0.3641], ["Si", 0.8333, 0.6667, 0.3641], ["Si", 0.8333, 0.1667, 0.3641], ["C", 0.1667, 0.6667, 0.3509], ["C", 0.3333, 0.0, 0.3509], ["C", 0.1667, 0.1667, 0.3509], ["C", 0.3333, 0.5, 0.3509], ["C", 0.5, 0.8333, 0.3509], ["C", 0.5, 0.3333, 0.3509], ["C", 0.6667, 0.6667, 0.3509], ["C", 0.8333, 0.0, 0.3509], ["C", 0.6667, 0.1667, 0.3509], ["C", 0.8333, 0.5, 0.3509], ["C", 0.0, 0.8333, 0.3509], ["C", 0.0, 0.3333, 0.3509], ["H", 0.1667, 0.6667, 0.3284], ["H", 0.3333, 0.0, 0.3284], ["H", 0.1667, 0.1667, 0.3284], ["H", 0.3333, 0.5, 0.3284], ["H", 0.5, 0.8333, 0.3284], ["H", 0.5, 0.3333, 0.3284], ["H", 0.6667, 0.6667, 0.3284], ["H", 0.8333, 0.0, 0.3284], ["H", 0.6667, 0.1667, 0.3284], ["H", 0.8333, 0.5, 0.3284], ["H", 0.0, 0.8333, 0.3284], ["H", 0.0, 0.3333, 0.3284], ["Si", 0.9985, 0.5024, 0.9992], ["Si", 0.1629, 0.8312, 0.9995], ["Si", 0.9992, 0.998, 0.0009], ["Si", 0.1718, 0.3359, 0.9998], ["Si", 0.3315, 0.6621, 0.9997], ["Si", 0.3286, 0.1617, 0.9996], ["Si", 0.4991, 0.4995, 0.0012], ["Si", 0.6668, 0.8327, 0.9993], ["Si", 0.4957, 0.9987, 0.002], ["Si", 0.6647, 0.3303, 0.0006], ["Si", 0.8322, 0.665, 0.0005], ["Si", 0.8314, 0.1668, 0.9997], ["C", 0.1668, 0.6664, 0.0126], ["C", 0.3294, 0.9973, 0.0136], ["C", 0.1657, 0.1666, 0.0132], ["C", 0.3337, 0.5001, 0.0145], ["C", 0.4992, 0.8317, 0.0122], ["C", 0.4973, 0.3301, 0.0125], ["C", 0.6666, 0.6677, 0.013], ["C", 0.8318, 0.9998, 0.0123], ["C", 0.6654, 0.1647, 0.0141], ["C", 0.8307, 0.4973, 0.0134], ["C", 0.9983, 0.8316, 0.0139], ["C", 0.0005, 0.334, 0.0113], ["Si", 0.1667, 0.6666, 0.0525], ["Si", 0.332, 0.9993, 0.053], ["Si", 0.1668, 0.1669, 0.0528], ["Si", 0.3331, 0.4999, 0.0533], ["Si", 0.4998, 0.8325, 0.0526], ["Si", 0.4991, 0.3323, 0.0527], ["Si", 0.6669, 0.6673, 0.0528], ["Si", 0.8328, 0.9999, 0.0526], ["Si", 0.6668, 0.1665, 0.0533], ["Si", 0.8329, 0.4994, 0.0528], ["Si", 0.9999, 0.8328, 0.053], ["Si", 0.0002, 0.3336, 0.0522], ["C", 0.1667, 0.5, 0.066], ["C", 0.3333, 0.8333, 0.066], ["C", 0.1667, 1.0, 0.066], ["C", 0.3333, 0.3333, 0.066], ["C", 0.5, 0.6667, 0.066], ["C", 0.5, 0.1667, 0.066], ["C", 0.6667, 0.5, 0.066], ["C", 0.8333, 0.8333, 0.066], ["C", 0.6667, 1.0, 0.066], ["C", 0.8333, 0.3333, 0.066], ["C", 0.0, 0.6667, 0.066], ["C", 0.0, 0.1667, 0.066], ["Si", 0.1667, 0.5, 0.1058], ["Si", 0.3333, 0.8333, 0.1058], ["Si", 0.1667, 1.0, 0.1058], ["Si", 0.3333, 0.3333, 0.1058], ["Si", 0.5, 0.6667, 0.1058], ["Si", 0.5, 0.1667, 0.1058], ["Si", 0.6667, 0.5, 0.1058], ["Si", 0.8333, 0.8333, 0.1058], ["Si", 0.6667, 1.0, 0.1058], ["Si", 0.8333, 0.3333, 0.1058], ["Si", 0.0, 0.6667, 0.1058], ["Si", 0.0, 0.1667, 0.1058], ["C", 0.1667, 0.6667, 0.119], ["C", 0.3333, 0.0, 0.119], ["C", 0.1667, 0.1667, 0.119], ["C", 0.3333, 0.5, 0.119], ["C", 0.5, 0.8333, 0.119], ["C", 0.5, 0.3333, 0.119], ["C", 0.6667, 0.6667, 0.119], ["C", 0.8333, 0.0, 0.119], ["C", 0.6667, 0.1667, 0.119], ["C", 0.8333, 0.5, 0.119], ["C", 0.0, 0.8333, 0.119], ["C", 0.0, 0.3333, 0.119], ["Si", 0.1667, 0.6667, 0.1587], ["Si", 0.3333, 0.0, 0.1587], ["Si", 0.1667, 0.1667, 0.1587], ["Si", 0.3333, 0.5, 0.1587], ["Si", 0.5, 0.8333, 0.1587], ["Si", 0.5, 0.3333, 0.1587], ["Si", 0.6667, 0.6667, 0.1587], ["Si", 0.8333, 0.0, 0.1587], ["Si", 0.6667, 0.1667, 0.1587], ["Si", 0.8333, 0.5, 0.1587], ["Si", 0.0, 0.8333, 0.1587], ["Si", 0.0, 0.3333, 0.1587], ["C", 1.0, 0.5, 0.1718], ["C", 0.1667, 0.8333, 0.1718], ["C", 0.0, 0.0, 0.1718], ["C", 0.1667, 0.3333, 0.1718], ["C", 0.3333, 0.6667, 0.1718], ["C", 0.3333, 0.1667, 0.1718], ["C", 0.5, 0.5, 0.1718], ["C", 0.6667, 0.8333, 0.1718], ["C", 0.5, 1.0, 0.1718], ["C", 0.6667, 0.3333, 0.1718], ["C", 0.8333, 0.6667, 0.1718], ["C", 0.8333, 0.1667, 0.1718], ["Si", 1.0, 0.5, 0.2116], ["Si", 0.1667, 0.8333, 0.2116], ["Si", 0.0, 0.0, 0.2116], ["Si", 0.1667, 0.3333, 0.2116], ["Si", 0.3333, 0.6667, 0.2116], ["Si", 0.3333, 0.1667, 0.2116], ["Si", 0.5, 0.5, 0.2116], ["Si", 0.6667, 0.8333, 0.2116], ["Si", 0.5, 1.0, 0.2116], ["Si", 0.6667, 0.3333, 0.2116], ["Si", 0.8333, 0.6667, 0.2116], ["Si", 0.8333, 0.1667, 0.2116], ["C", 0.1667, 0.6667, 0.2248], ["C", 0.3333, 0.0, 0.2248], ["C", 0.1667, 0.1667, 0.2248], ["C", 0.3333, 0.5, 0.2248], ["C", 0.5, 0.8333, 0.2248], ["C", 0.5, 0.3333, 0.2248], ["C", 0.6667, 0.6667, 0.2248], ["C", 0.8333, 0.0, 0.2248], ["C", 0.6667, 0.1667, 0.2248], ["C", 0.8333, 0.5, 0.2248], ["C", 0.0, 0.8333, 0.2248], ["C", 0.0, 0.3333, 0.2248], ["H", 0.1667, 0.6667, 0.2473], ["H", 0.3333, 0.0, 0.2473], ["H", 0.1667, 0.1667, 0.2473], ["H", 0.3333, 0.5, 0.2473], ["H", 0.5, 0.8333, 0.2473], ["H", 0.5, 0.3333, 0.2473], ["H", 0.6667, 0.6667, 0.2473], ["H", 0.8333, 0.0, 0.2473], ["H", 0.6667, 0.1667, 0.2473], ["H", 0.8333, 0.5, 0.2473], ["H", 0.0, 0.8333, 0.2473], ["H", 0.0, 0.3333, 0.2473], ["O", 0.6686, 0.5083, 0.6582], ["O", 0.019, 0.8298, 0.9235], ["Nb", 0.2431, 0.982, 0.6392], ["Nb", 0.3038, 0.5, 0.636], ["O", 0.7374, 0.2463, 0.654], ["Nb", 0.9086, 0.3347, 0.833], ["O", 0.2042, 0.3568, 0.9658], ["O", 0.7895, 0.5361, 0.9158], ["O", 0.3616, 0.9138, 0.6521], ["O", 0.0336, 0.2511, 0.8269], ["O", 0.9843, 0.9801, 0.6915], ["O", 0.3834, 0.0705, 0.7431], ["O", 0.9588, 0.1901, 0.6567], ["O", 0.6412, 0.3437, 0.6094], ["P", 0.6425, 0.7994, 0.6424], ["O", 0.8119, 0.166, 0.9647], ["O", 0.6541, 0.8177, 0.6103], ["O", 0.1803, 0.1234, 0.6521], ["O", 0.5016, 0.6735, 0.6519], ["O", 0.1265, 0.011, 0.8295], ["O", 0.9964, 0.5309, 0.8363], ["Nb", 0.3544, 0.5052, 0.9423], ["O", 0.2878, 0.632, 0.8665], ["Nb", 0.2352, 0.1304, 0.7489], ["Nb", 0.6063, 0.3959, 0.9045], ["O", 0.9293, 0.5235, 0.6561], ["O", 0.969, 0.392, 0.7428], ["O", 0.2193, 0.4339, 0.9117], ["Nb", 0.0913, 0.2565, 0.8925], ["O", 0.7137, 0.2544, 0.8431], ["Nb", 0.6446, 0.1429, 0.9453], ["O", 0.3084, 0.1379, 0.9653], ["O", 0.66, 0.9429, 0.6542], ["O", 0.4931, 0.0094, 0.9672], ["O", 0.8453, 0.6565, 0.6124], ["Nb", 0.5713, 0.0599, 0.6508], ["P", 0.8437, 0.3349, 0.7613], ["O", 0.542, 0.2107, 0.7982], ["O", 0.6751, 0.8383, 0.9639], ["O", 0.6053, 0.2195, 0.9125], ["O", 0.181, 0.3507, 0.6093], ["O", 0.1011, 0.148, 0.9224], ["Nb", 0.1156, 0.5941, 0.8728], ["Nb", 0.4292, 0.1289, 0.7023], ["O", 0.539, 0.0473, 0.6925], ["O", 0.3723, 0.3883, 0.6553], ["Nb", 0.9352, 0.3454, 0.6392], ["O", 0.7075, 0.8532, 0.8643], ["Nb", 0.5697, 0.2759, 0.7599], ["O", 0.0794, 0.9267, 0.7349], ["O", 0.0783, 0.6121, 0.9116], ["O", 0.2573, 0.0413, 0.9041], ["P", 0.6441, 0.838, 0.932], ["Nb", 0.5179, 0.2403, 0.8368], ["Nb", 0.1674, 0.9718, 0.8691], ["O", 0.1889, 0.2114, 0.867], ["O", 0.0402, 0.8545, 0.6469], ["O", 0.5166, 0.6946, 0.9235], ["Nb", 0.986, 0.0341, 0.6514], ["O", 0.3815, 0.077, 0.853], ["O", 0.1505, 0.8319, 0.9651], ["O", 0.8839, 0.0963, 0.8872], ["O", 0.2659, 0.2038, 0.7148], ["O", 0.3345, 0.6454, 0.9654], ["O", 0.9949, 0.48, 0.6086], ["O", 0.4564, 0.4096, 0.9184], ["O", 0.5354, 0.0273, 0.6107], ["O", 0.3747, 0.2978, 0.8233], ["Nb", 0.1727, 0.1943, 0.8193], ["O", 0.659, 0.3063, 0.9661], ["O", 0.8764, 0.3225, 0.7931], ["O", 0.1954, 0.8567, 0.608], ["O", 0.4117, 0.3049, 0.763], ["O", 0.4964, 0.5043, 0.9673], ["O", 0.5653, 0.301, 0.7162], ["O", 0.7841, 0.8656, 0.9158], ["O", 0.1383, 0.7919, 0.8653], ["O", 0.851, 0.1985, 0.6094], ["O", 0.4837, 0.4837, 0.6089], ["O", 0.1371, 0.1596, 0.7801], ["Nb", 0.8763, 0.6571, 0.6532], ["P", 0.0549, 0.8941, 0.7031], ["O", 0.4532, 0.1794, 0.6591], ["O", 0.3411, 0.1546, 0.6104], ["O", 0.9542, 0.7352, 0.6947], ["P", 0.8285, 0.9316, 0.8834], ["Nb", 0.9693, 0.6499, 0.9392], ["Nb", 0.5201, 0.366, 0.6377], ["O", 0.005, 0.3698, 0.8736], ["O", 0.7027, 0.1898, 0.7536], ["O", 0.9796, 0.0073, 0.6108], ["O", 0.9666, 0.9209, 0.8777], ["Nb", 0.1495, 0.0144, 0.9403], ["O", 0.6261, 0.9681, 0.925], ["O", 0.9945, 0.5208, 0.9653], ["O", 0.0057, 0.9957, 0.9669], ["O", 0.7631, 0.4322, 0.7638], ["O", 0.3311, 0.6492, 0.6092], ["O", 0.7807, 0.8054, 0.6532], ["O", 0.1421, 0.4674, 0.6549], ["O", 0.2117, 0.9552, 0.6903], ["O", 0.5855, 0.3921, 0.8656], ["O", 0.8378, 0.6611, 0.9666]]}, "definitions": "The barrier for holes is the channel's valence edge less the insulator's, and that for electrons is the insulator's conduction edge less the channel's. By our own rule, the glass's valence edge passes over one filled level for every 20 anions, which in oxides usually puts it 0.2 to 0.7 eV under the highest, and with nitrogen can put it further. Its conduction edge passes over up to as many empty levels that are spread over fewer than ten atoms.", "run_times": ["r²SCAN and HSE06 on the channel's crystal (8 atoms): 8 s on 16 vCPUs (Intel Xeon).", "melt, quench and vibrations of the glass with PET-MAD, 6 runs (105 atoms): 912 to 1,042 s each on 4 vCPUs (Intel Xeon).", "r²SCAN relaxation of the glass in the DFT code, 6 runs (105 atoms): 412 to 742 s each on 16 vCPUs (AMD EPYC, Intel Xeon).", "levels of the glass in the DFT code, once with HSE06 and twice with dielectric-dependent PBE0, 6 runs (105 atoms): 262 to 660 s each on 16 vCPUs (AMD EPYC).", "melt and quench of the insulator on the channel with PET-MAD, 10 runs (271 atoms): 1,289 to 2,453 s each on 16 vCPUs (AMD EPYC).", "r²SCAN relaxation of the stack in the DFT code, 10 runs (367 atoms): 304 to 1,024 s each on 16 vCPUs (AMD EPYC, Intel Xeon)."]}